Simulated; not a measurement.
{"formula": "NaGe2VO6", "space_group": "C2/c", "property": "surface energy and band edges", "of": {"face": "(1 1 0)", "termination": "O, with VO at 0.46 Å beneath it as cut"}, "method": {"name": "r²SCAN+U (U = 1 eV on V) on a slab, with HSE06 for the band edges that are marked so", "program": "dft", "known_error": "Magnets with a gap are untested, and on ten faces of other crystals ionisation energies were on average 0.8 eV too low in r²SCAN and 0.4 eV off in HSE06, and up to 1.7 and 1.1 too low. No slab in those tests had a U."}, "notes": ["The slab was started in the crystal's magnetic order, and no other was tried at the face.", "The band edges are the crystal's own, and leave out the face's states in the gap.", "The moments are sizes, for each element's outermost atoms, however deep those lie. Each is within a sphere whose radius is about 0.4 of its atom's shortest bond, so a change in that bond at the face changes the value by that alone.", "The cut breaks 11.2 V–O (2.07 to 2.10 Å) and 5.6 Na–O (2.40 Å) bonds per nm², for the two new faces together.", "The slab is bare and stoichiometric. A learned potential (PET-OMat) chose its cut and starting positions, from which r²SCAN+U relaxed it, with its middle held. A reconstruction may have been missed.", "The remaining notes are on the crystal's structure and ground state.", "In our tests on oxides, the gap in r²SCAN with a U missed measured ones by 0.5 eV on average, and was about as often too wide as too narrow.", "r²SCAN+U can choose the wrong magnetic order, or give one to a crystal that really has none."], "caution": "Some of these results are doubtful; see the notes after them.", "values": {"surface_energy_J_per_m2": 0.87, "ionisation_energy_eV": 5.81, "electron_affinity_eV": 4.06, "ionisation_energy_hse06_eV": 6.71, "electron_affinity_hse06_eV": 3.35, "gap_at_face_eV": 1.22, "filled_surface_states_above_valence_top_eV": 0.53, "tensile_surface_stress_averaged_over_directions_N_per_m": 0.9, "outer_atoms_move_out_from_slab_middle_A": {"O": 0.08}, "moment_within_spheres_of_topmost_atoms_μB": {"V": 1.45}, "their_moment_within_spheres_in_the_crystal_μB": {"V": 1.52}}, "structure": {"cell": {"a": 9.982, "b": 8.795, "c": 5.477, "beta": 105.53}, "sites": [["Na", "4e", 0, 0.1911, 0.25], ["Ge", "8f", 0.2119, 0.0965, 0.7672], ["V", "4e", 0, 0.5914, 0.25], ["O", "8f", 0.1069, 0.4147, 0.1357], ["O", "8f", 0.1352, 0.2704, 0.6731], ["O", "8f", 0.1403, 0.0231, 1.004]], "relaxed_in": "r²SCAN+U (U = 1 eV on V)", "starting_structure": "a measured one from the Crystallography Open Database", "slab": {"atoms": 60, "thickness_A": 19.5, "surface_cell": {"a": 5.48, "b": 6.65, "gamma": 78.4}}}, "ground_state": {"method": "r²SCAN+U", "program": "dft", "energy_above_hull_meV_per_atom": 0, "magnetic_order": "antiferromagnetic"}, "notes_on_the_results": {"notes": ["In HSE06 the crystal and the slab may have their open shells in different states, so its band edges are less sure.", "In the slab's middle, the orbitals that have a U started from the crystal's own filling. Near its faces they went on from a thinner slab's, which had started from that too. The free atoms were slightly shaken. Some or all of the outer V ions ended in another filling than the crystal's. The outer ions' other fillings weren't searched, and one may lie lower.", "Another cut of this face gives 0.85 J/m²."]}, "run_times": {"this_property": ["The learned potential PET-OMat, first guess at the structure, which DFT may not use (20 atoms): 9 s on 4 vCPUs (AMD EPYC).", "The learned potential PET-OMat, screening and relaxations of candidate slabs, 5 runs: from 1.7 min (at most 96 atoms, 1 face) to 9.8 min (at most 96 atoms, 13 faces) on 16 vCPUs, summing to 25 min.", "r²SCAN+U relaxation in a fixed cell, 10 runs (spin-polarised): from 39 s (20 atoms, 4×4×4 k-mesh, 5 steps) to 4.4 min (100 atoms, 6 k-points, cell with vacuum, 7 steps) on 16 vCPUs (AMD EPYC), summing to 19 min.", "r²SCAN+U single point, 17 runs (spin-polarised): from 16 s (20 atoms, 60 k-points) to 30 min (100 atoms, 70 k-points, cell with vacuum) on 16 vCPUs (AMD EPYC), summing to 50 min.", "r²SCAN+U single point with band energies, 3 runs (bands at 29 k-points, spin-polarised, cell with vacuum): from 3.1 min (60 atoms, 16 k-points) to 5.9 min (100 atoms, 12 k-points) on 16 vCPUs (AMD EPYC), summing to 12 min.", "r²SCAN+U single point with band energies (20 atoms, 32 k-points, bands at 1 k-point, spin-polarised): 27 s on 4 vCPUs (AMD EPYC).", "HSE06 single point with band energies (20 atoms, 32 k-points, bands at 1 k-point, spin-polarised): 95 s on 16 vCPUs (AMD EPYC).", "HSE06 single point, 2 runs (40 atoms, spin-polarised, cell with vacuum): 20 min (6 k-points) and 36 min (9 k-points) on 16 vCPUs (AMD EPYC).", "HSE06 single point, unfinished (60 atoms, 6 k-points, spin-polarised, cell with vacuum): 6.7 h on 16 vCPUs (AMD EPYC).", "Together these used 151 vCPU-hours.", "These runs were for 5 cuts of its faces together."]}}